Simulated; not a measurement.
{"material": "amorphous In₀.₇Er₀.₃O₁.₅ on GaN", "family": "amorphous insulators on GaN and silicon carbide", "design": {"channel": "GaN", "host": "In", "guest": "Er", "share": 0.3, "nitrogen": 0}, "what": "one periodic stack of amorphous In₀.₇Er₀.₃O₁.₅ and GaN(0001), with two interfaces", "formula": "Er14Ga120In32H18N120O78", "method": "Quenched from the melt with the learned potential PET-MAD, and partly relaxed in r²SCAN (our DFT code) with the channel's inner planes held. The barriers use this stack's line-up, HSE06 edges for the channel, and dielectric-dependent PBE0 edges for the vibrating glass. The channel is two mirrored halves, whose backs are capped with hydrogen and face each other across a gap.", "check_against_measurements": {"summary": "Barriers for holes were compared with 18 photoemission values from three groups, mostly of simple oxides on GaN. A change of insulator within one group's values was 0.63 eV off, against 1.03 eV for predicting no change, but among the metal oxides alone it was hardly better than predicting no change. Barriers for electrons failed the same check (1.6 eV off, no better than no change), and oxynitrides, the interface's own dipole and the other properties are unchecked.", "properties": {"barrier for holes": {"bar": "missed, with an error in a change of 0.63 eV, where 0.5 was allowed and predicting no change gives 1.03", "least_change_taken_as_resolved": "0.65 eV"}}, "failed": {"barrier for electrons": "an error in a change of 1.63 eV, against a bar of 0.50 and 1.60 for predicting no change"}}, "known_limit": "Against 12 measured cases on GaN and SiC, ten of this method's conduction edges were within about 0.8 eV, as often high as low. MgO's was about 3 eV too low, and that of an oxide of Al and Ti 1.5 eV too high. So a change in the barrier for electrons between insulators was no better than predicting none. Where our DFT code holds a lanthanide's 4f shell in the core, it uses pslibrary's PAW files with an added f projector. That projector was set by agreement with VASP, so a repeat in VASP isn't wholly independent.", "caveats": ["The learned potential treated Er as Y. DFT has Er with its 4f shell in the core, so the edges leave out any 4f levels.", "By our own rule, a cell is partly crystallised if its cations' strongest Bragg peak is over half a perfect crystal's. Glassy ones have 0.15 to 0.4 of it, and some lie between.", "The hybrid's gaps of these glasses can miss those of real films by about 2 eV either way. Silica's is 9.9 eV against a measured 8.9 (Afanas'ev and Stesmans, 2000), and MgO's barriers on GaN are 2.3 eV for holes and 0.1 for electrons, against a measured 1.2 and 2.8 (Supardan and colleagues, 2019)."], "quench_ps": 14.1, "partly_crystallised": false, "strongest_bragg_peak_of_the_cations": 0.352, "barriers_ev": {"electrons": -0.967, "holes": 1.162}, "r2scan_gap_at_one_k_point_ev": 1.623, "largest_force_left_ev_angstrom": 0.055, "structure_from_learned_potential": {"lattice_angstrom": [[9.567, 5.524, 0.0], [-9.567, 5.524, 0.0], [0.0, 0.0, 47.89]], "sites_fractional": [["Ga", 0.9999, 0.497, 0.586], ["Ga", 0.1676, 0.8396, 0.5845], ["Ga", 0.0013, 0.0, 0.5871], ["Ga", 0.169, 0.3347, 0.5881], ["Ga", 0.3398, 0.6654, 0.5846], ["Ga", 0.3359, 0.1694, 0.585], ["Ga", 0.5088, 0.4983, 0.5848], ["Ga", 0.671, 0.8324, 0.5855], ["Ga", 0.5003, 0.9978, 0.5835], ["Ga", 0.6719, 0.3355, 0.5849], ["Ga", 0.8364, 0.6659, 0.5882], ["Ga", 0.8332, 0.1621, 0.5861], ["N", 0.1698, 0.6674, 0.5737], ["N", 0.3352, 0.0023, 0.5714], ["N", 0.1671, 0.1683, 0.5734], ["N", 0.336, 0.497, 0.5729], ["N", 0.5032, 0.8319, 0.5718], ["N", 0.5041, 0.3305, 0.5711], ["N", 0.6735, 0.6681, 0.5723], ["N", 0.8365, 0.999, 0.5722], ["N", 0.6693, 0.1657, 0.5722], ["N", 0.8376, 0.502, 0.5725], ["N", 0.9986, 0.834, 0.5725], ["N", 0.0021, 0.3317, 0.5733], ["Ga", 0.1669, 0.6667, 0.5321], ["Ga", 0.3334, 0.0007, 0.5311], ["Ga", 0.1662, 0.1669, 0.5323], ["Ga", 0.3333, 0.4987, 0.532], ["Ga", 0.5008, 0.833, 0.5312], ["Ga", 0.5005, 0.3327, 0.5312], ["Ga", 0.6683, 0.6672, 0.5319], ["Ga", 0.834, 0.9998, 0.5319], ["Ga", 0.6676, 0.167, 0.5316], ["Ga", 0.8339, 0.501, 0.5319], ["Ga", 0.9987, 0.8333, 0.532], ["Ga", 0.0006, 0.3329, 0.5322], ["N", 0.0, 0.5, 0.5183], ["N", 0.1667, 0.8333, 0.5183], ["N", 0.0, 0.0, 0.5183], ["N", 0.1667, 0.3333, 0.5183], ["N", 0.3333, 0.6667, 0.5183], ["N", 0.3333, 0.1667, 0.5183], ["N", 0.5, 0.5, 0.5183], ["N", 0.6667, 0.8333, 0.5183], ["N", 0.5, 0.0, 0.5183], ["N", 0.6667, 0.3333, 0.5183], ["N", 0.8333, 0.6667, 0.5183], ["N", 0.8333, 0.1667, 0.5183], ["Ga", 0.0, 0.5, 0.4774], ["Ga", 0.1667, 0.8333, 0.4774], ["Ga", 0.0, 0.0, 0.4774], ["Ga", 0.1667, 0.3333, 0.4774], ["Ga", 0.3333, 0.6667, 0.4774], ["Ga", 0.3333, 0.1667, 0.4774], ["Ga", 0.5, 0.5, 0.4774], ["Ga", 0.6667, 0.8333, 0.4774], ["Ga", 0.5, 0.0, 0.4774], ["Ga", 0.6667, 0.3333, 0.4774], ["Ga", 0.8333, 0.6667, 0.4774], ["Ga", 0.8333, 0.1667, 0.4774], ["N", 0.1667, 0.6667, 0.464], ["N", 0.3333, 1.0, 0.464], ["N", 0.1667, 0.1667, 0.464], ["N", 0.3333, 0.5, 0.464], ["N", 0.5, 0.8333, 0.464], ["N", 0.5, 0.3333, 0.464], ["N", 0.6667, 0.6667, 0.464], ["N", 0.8333, 1.0, 0.464], ["N", 0.6667, 0.1667, 0.464], ["N", 0.8333, 0.5, 0.464], ["N", 0.0, 0.8333, 0.464], ["N", 1.0, 0.3333, 0.464], ["Ga", 0.1667, 0.6667, 0.4232], ["Ga", 0.3333, 1.0, 0.4232], ["Ga", 0.1667, 0.1667, 0.4232], ["Ga", 0.3333, 0.5, 0.4232], ["Ga", 0.5, 0.8333, 0.4232], ["Ga", 0.5, 0.3333, 0.4232], ["Ga", 0.6667, 0.6667, 0.4232], ["Ga", 0.8333, 1.0, 0.4232], ["Ga", 0.6667, 0.1667, 0.4232], ["Ga", 0.8333, 0.5, 0.4232], ["Ga", 0.0, 0.8333, 0.4232], ["Ga", 1.0, 0.3333, 0.4232], ["N", 0.0, 0.5, 0.4098], ["N", 0.1667, 0.8333, 0.4098], ["N", 0.0, 0.0, 0.4098], ["N", 0.1667, 0.3333, 0.4098], ["N", 0.3333, 0.6667, 0.4098], ["N", 0.3333, 0.1667, 0.4098], ["N", 0.5, 0.5, 0.4098], ["N", 0.6667, 0.8333, 0.4098], ["N", 0.5, 0.0, 0.4098], ["N", 0.6667, 0.3333, 0.4098], ["N", 0.8333, 0.6667, 0.4098], ["N", 0.8333, 0.1667, 0.4098], ["Ga", 0.0, 0.5, 0.3689], ["Ga", 0.1667, 0.8333, 0.3689], ["Ga", 0.0, 0.0, 0.3689], ["Ga", 0.1667, 0.3333, 0.3689], ["Ga", 0.3333, 0.6667, 0.3689], ["Ga", 0.3333, 0.1667, 0.3689], ["Ga", 0.5, 0.5, 0.3689], ["Ga", 0.6667, 0.8333, 0.3689], ["Ga", 0.5, 0.0, 0.3689], ["Ga", 0.6667, 0.3333, 0.3689], ["Ga", 0.8333, 0.6667, 0.3689], ["Ga", 0.8333, 0.1667, 0.3689], ["N", 0.1667, 0.6667, 0.3556], ["N", 0.3333, 1.0, 0.3556], ["N", 0.1667, 0.1667, 0.3556], ["N", 0.3333, 0.5, 0.3556], ["N", 0.5, 0.8333, 0.3556], ["N", 0.5, 0.3333, 0.3556], ["N", 0.6667, 0.6667, 0.3556], ["N", 0.8333, 1.0, 0.3556], ["N", 0.6667, 0.1667, 0.3556], ["N", 0.8333, 0.5, 0.3556], ["N", 0.0, 0.8333, 0.3556], ["N", 1.0, 0.3333, 0.3556], ["H", 0.3333, 1.0, 0.3343], ["H", 0.1667, 0.1667, 0.3343], ["H", 0.3333, 0.5, 0.3343], ["H", 0.5, 0.8333, 0.3343], ["H", 0.6667, 0.6667, 0.3343], ["H", 0.6667, 0.1667, 0.3343], ["H", 0.8333, 0.5, 0.3343], ["H", 0.0, 0.8333, 0.3343], ["H", 1.0, 0.3333, 0.3343], ["Ga", 0.9987, 0.4994, 0.0066], ["Ga", 0.1671, 0.8339, 0.9982], ["Ga", 0.0036, 0.9985, 0.9992], ["Ga", 0.1674, 0.3315, 0.9992], ["Ga", 0.3364, 0.6684, 0.999], ["Ga", 0.3345, 0.1663, 0.9994], ["Ga", 0.4963, 0.4968, 0.9982], ["Ga", 0.6669, 0.8327, 1.0], ["Ga", 0.5025, 0.0015, 0.0005], ["Ga", 0.6674, 0.3348, 0.999], ["Ga", 0.8339, 0.6666, 0.9992], ["Ga", 0.8312, 0.1667, 0.9993], ["N", 0.1677, 0.6673, 0.0128], ["N", 0.3332, 0.9981, 0.0131], ["N", 0.167, 0.166, 0.0133], ["N", 0.3319, 0.4999, 0.0131], ["N", 0.5014, 0.8339, 0.0135], ["N", 0.4999, 0.3339, 0.013], ["N", 0.6653, 0.6643, 0.0126], ["N", 0.8356, 0.0001, 0.0127], ["N", 0.667, 0.1679, 0.0138], ["N", 0.8341, 0.5025, 0.0143], ["N", 0.001, 0.8317, 0.0131], ["N", 0.0003, 0.3324, 0.0132], ["Ga", 0.1688, 0.6688, 0.0544], ["Ga", 0.3334, 0.0001, 0.0537], ["Ga", 0.1669, 0.1664, 0.0538], ["Ga", 0.3336, 0.4999, 0.0535], ["Ga", 0.5006, 0.8336, 0.054], ["Ga", 0.4998, 0.3336, 0.0535], ["Ga", 0.666, 0.666, 0.0535], ["Ga", 0.8338, 0.9997, 0.0536], ["Ga", 0.6668, 0.1671, 0.054], ["Ga", 0.8316, 0.5003, 0.0549], ["Ga", 0.0003, 0.8332, 0.0536], ["Ga", 0.0002, 0.3314, 0.0546], ["N", 0.0, 0.5, 0.0676], ["N", 0.1667, 0.8333, 0.0676], ["N", 0.0, 0.0, 0.0676], ["N", 0.1667, 0.3333, 0.0676], ["N", 0.3333, 0.6667, 0.0676], ["N", 0.3333, 0.1667, 0.0676], ["N", 0.5, 0.5, 0.0676], ["N", 0.6667, 0.8333, 0.0676], ["N", 0.5, 0.0, 0.0676], ["N", 0.6667, 0.3333, 0.0676], ["N", 0.8333, 0.6667, 0.0676], ["N", 0.8333, 0.1667, 0.0676], ["Ga", 0.0, 0.5, 0.1085], ["Ga", 0.1667, 0.8333, 0.1085], ["Ga", 0.0, 0.0, 0.1085], ["Ga", 0.1667, 0.3333, 0.1085], ["Ga", 0.3333, 0.6667, 0.1085], ["Ga", 0.3333, 0.1667, 0.1085], ["Ga", 0.5, 0.5, 0.1085], ["Ga", 0.6667, 0.8333, 0.1085], ["Ga", 0.5, 0.0, 0.1085], ["Ga", 0.6667, 0.3333, 0.1085], ["Ga", 0.8333, 0.6667, 0.1085], ["Ga", 0.8333, 0.1667, 0.1085], ["N", 0.1667, 0.6667, 0.1218], ["N", 0.3333, 1.0, 0.1218], ["N", 0.1667, 0.1667, 0.1218], ["N", 0.3333, 0.5, 0.1218], ["N", 0.5, 0.8333, 0.1218], ["N", 0.5, 0.3333, 0.1218], ["N", 0.6667, 0.6667, 0.1218], ["N", 0.8333, 1.0, 0.1218], ["N", 0.6667, 0.1667, 0.1218], ["N", 0.8333, 0.5, 0.1218], ["N", 0.0, 0.8333, 0.1218], ["N", 1.0, 0.3333, 0.1218], ["Ga", 0.1667, 0.6667, 0.1627], ["Ga", 0.3333, 1.0, 0.1627], ["Ga", 0.1667, 0.1667, 0.1627], ["Ga", 0.3333, 0.5, 0.1627], ["Ga", 0.5, 0.8333, 0.1627], ["Ga", 0.5, 0.3333, 0.1627], ["Ga", 0.6667, 0.6667, 0.1627], ["Ga", 0.8333, 1.0, 0.1627], ["Ga", 0.6667, 0.1667, 0.1627], ["Ga", 0.8333, 0.5, 0.1627], ["Ga", 0.0, 0.8333, 0.1627], ["Ga", 1.0, 0.3333, 0.1627], ["N", 0.0, 0.5, 0.1761], ["N", 0.1667, 0.8333, 0.1761], ["N", 0.0, 0.0, 0.1761], ["N", 0.1667, 0.3333, 0.1761], ["N", 0.3333, 0.6667, 0.1761], ["N", 0.3333, 0.1667, 0.1761], ["N", 0.5, 0.5, 0.1761], ["N", 0.6667, 0.8333, 0.1761], ["N", 0.5, 0.0, 0.1761], ["N", 0.6667, 0.3333, 0.1761], ["N", 0.8333, 0.6667, 0.1761], ["N", 0.8333, 0.1667, 0.1761], ["Ga", 0.0, 0.5, 0.2169], ["Ga", 0.1667, 0.8333, 0.2169], ["Ga", 0.0, 0.0, 0.2169], ["Ga", 0.1667, 0.3333, 0.2169], ["Ga", 0.3333, 0.6667, 0.2169], ["Ga", 0.3333, 0.1667, 0.2169], ["Ga", 0.5, 0.5, 0.2169], ["Ga", 0.6667, 0.8333, 0.2169], ["Ga", 0.5, 0.0, 0.2169], ["Ga", 0.6667, 0.3333, 0.2169], ["Ga", 0.8333, 0.6667, 0.2169], ["Ga", 0.8333, 0.1667, 0.2169], ["N", 0.1667, 0.6667, 0.2303], ["N", 0.3333, 1.0, 0.2303], ["N", 0.1667, 0.1667, 0.2303], ["N", 0.3333, 0.5, 0.2303], ["N", 0.5, 0.8333, 0.2303], ["N", 0.5, 0.3333, 0.2303], ["N", 0.6667, 0.6667, 0.2303], ["N", 0.8333, 1.0, 0.2303], ["N", 0.6667, 0.1667, 0.2303], ["N", 0.8333, 0.5, 0.2303], ["N", 0.0, 0.8333, 0.2303], ["N", 1.0, 0.3333, 0.2303], ["H", 0.3333, 1.0, 0.2516], ["H", 0.1667, 0.1667, 0.2516], ["H", 0.3333, 0.5, 0.2516], ["H", 0.5, 0.8333, 0.2516], ["H", 0.6667, 0.6667, 0.2516], ["H", 0.6667, 0.1667, 0.2516], ["H", 0.8333, 0.5, 0.2516], ["H", 0.0, 0.8333, 0.2516], ["H", 1.0, 0.3333, 0.2516], ["In", 0.7633, 0.9492, 0.7625], ["O", 0.2152, 0.1488, 0.7939], ["O", 0.8757, 0.4145, 0.7828], ["O", 0.5077, 0.5071, 0.7256], ["O", 0.2918, 0.6398, 0.7275], ["In", 0.3021, 0.4453, 0.7223], ["O", 0.351, 0.6654, 0.6244], ["In", 0.2336, 0.9981, 0.8725], ["O", 0.6361, 0.2976, 0.7318], ["O", 0.8053, 0.1117, 0.7353], ["In", 0.3239, 0.0076, 0.705], ["Er", 0.3962, 0.8412, 0.7667], ["O", 0.0638, 0.3439, 0.8002], ["O", 0.3228, 0.8008, 0.6777], ["In", 0.4918, 0.0565, 0.8326], ["O", 0.7888, 0.3236, 0.9], ["Er", 0.0044, 0.799, 0.7545], ["O", 0.1742, 0.3446, 0.6282], ["O", 0.2882, 0.3708, 0.8463], ["O", 0.204, 0.8549, 0.7345], ["O", 0.84, 0.0034, 0.8036], ["O", 0.594, 0.9609, 0.8523], ["O", 0.3244, 0.3522, 0.6821], ["O", 0.6298, 0.5049, 0.8793], ["O", 0.6525, 0.9833, 0.6764], ["O", 0.9517, 0.9626, 0.7438], ["O", 0.0158, 0.6582, 0.6732], ["In", 0.752, 0.1352, 0.8771], ["In", 0.0031, 0.8074, 0.9345], ["In", 0.6826, 0.2041, 0.9389], ["In", 0.5066, 0.3382, 0.7038], ["O", 0.3029, 0.3427, 0.9035], ["O", 0.9559, 0.2702, 0.8621], ["Er", 0.0883, 0.4773, 0.7644], ["In", 0.2467, 0.3445, 0.8047], ["O", 0.9933, 0.1604, 0.6751], ["Er", 0.6993, 0.6874, 0.7026], ["O", 0.3423, 0.6802, 0.961], ["O", 0.9834, 0.5847, 0.7393], ["In", 0.9754, 0.3131, 0.6482], ["O", 0.811, 0.793, 0.8399], ["Er", 0.1788, 0.6919, 0.6418], ["O", 0.4871, 0.9775, 0.7272], ["In", 0.1889, 0.177, 0.9365], ["O", 0.4131, 0.16, 0.8557], ["Er", 0.9977, 0.4983, 0.8857], ["O", 0.0388, 0.8278, 0.7991], ["O", 0.3702, 0.8605, 0.909], ["In", 0.5077, 0.1682, 0.6394], ["In", 0.7601, 0.462, 0.7572], ["O", 0.8349, 0.6721, 0.9609], ["In", 0.3725, 0.7547, 0.8746], ["O", 0.0953, 0.3376, 0.7292], ["In", 0.4409, 0.5076, 0.875], ["In", 0.6556, 0.8383, 0.829], ["O", 0.7002, 0.3617, 0.9627], ["In", 0.4861, 0.8114, 0.706], ["O", 0.3394, 0.1796, 0.7285], ["O", 0.3303, 0.1559, 0.9613], ["O", 0.4825, 0.5039, 0.96], ["O", 0.6673, 0.8327, 0.9607], ["Er", 0.8903, 0.3334, 0.8218], ["In", 0.8236, 0.9843, 0.6512], ["O", 0.8384, 0.1473, 0.6242], ["O", 0.0044, 0.0021, 0.6264], ["In", 0.135, 0.6748, 0.7086], ["Er", 0.4031, 0.512, 0.6481], ["O", 0.5309, 0.4907, 0.6215], ["Er", 0.6933, 0.1684, 0.7056], ["O", 0.8268, 0.1636, 0.9615], ["O", 0.685, 0.2373, 0.8458], ["O", 0.9887, 0.5424, 0.8419], ["O", 0.5695, 0.8052, 0.7877], ["O", 0.0225, 0.1503, 0.9099], ["In", 0.5076, 0.8412, 0.9363], ["O", 0.176, 0.9918, 0.913], ["O", 0.0141, 0.9946, 0.9605], ["In", 0.5132, 0.848, 0.6459], ["O", 0.0064, 0.4916, 0.6252], ["In", 0.9889, 0.1293, 0.7186], ["O", 0.5009, 0.1635, 0.6815], ["O", 0.5109, 0.0065, 0.9615], ["O", 0.9764, 0.6827, 0.8961], ["O", 0.3407, 0.179, 0.6235], ["In", 0.3443, 0.0002, 0.9374], ["Er", 0.1859, 0.1657, 0.6545], ["In", 0.6574, 0.6507, 0.9397], ["O", 0.5169, 0.6885, 0.6766], ["O", 0.8626, 0.6606, 0.6261], ["O", 0.7751, 0.6576, 0.7481], ["O", 0.4454, 0.0303, 0.7907], ["Er", 0.4114, 0.1968, 0.771], ["O", 0.6197, 0.7879, 0.7346], ["Er", 0.8531, 0.0138, 0.9359], ["O", 0.6676, 0.4997, 0.6802], ["In", 0.1179, 0.7203, 0.8205], ["O", 0.1687, 0.3288, 0.9609], ["O", 0.8572, 0.8499, 0.6769], ["In", 0.003, 0.833, 0.6518], ["In", 0.8105, 0.488, 0.6533], ["O", 0.2088, 0.6851, 0.7868], ["O", 0.0906, 0.0465, 0.855], ["O", 0.5027, 0.6615, 0.9113], ["In", 0.5912, 0.3, 0.8809], ["O", 0.4842, 0.9881, 0.622], ["O", 0.471, 0.6757, 0.8495], ["In", 0.1259, 0.2399, 0.8733], ["O", 0.3268, 0.478, 0.7701], ["O", 0.6694, 0.8377, 0.6238], ["Er", 0.3006, 0.5057, 0.9338], ["O", 0.5072, 0.1638, 0.9135], ["In", 0.8187, 0.7041, 0.8764], ["Er", 0.5573, 0.5994, 0.7679], ["O", 0.6833, 0.0215, 0.9133], ["O", 0.2764, 0.8556, 0.8487], ["O", 0.2132, 0.5565, 0.8931], ["O", 0.164, 0.8502, 0.6226], ["O", 0.5668, 0.4113, 0.7806], ["O", 0.8195, 0.8054, 0.9136], ["O", 0.6861, 0.3293, 0.6233], ["In", 0.0162, 0.9913, 0.815], ["O", 0.8433, 0.3374, 0.6756], ["O", 0.1691, 0.8314, 0.9598], ["O", 0.1725, 0.9902, 0.6766]]}, "structure_after_r2scan": {"lattice_angstrom": [[9.567, 5.524, 0.0], [-9.567, 5.524, 0.0], [0.0, 0.0, 47.89]], "sites_fractional": [["Ga", 0.9957, 0.4956, 0.5862], ["Ga", 0.1639, 0.8389, 0.5849], ["Ga", 0.997, 0.9989, 0.5873], ["Ga", 0.1647, 0.3338, 0.5883], ["Ga", 0.3344, 0.6643, 0.585], ["Ga", 0.3311, 0.1688, 0.5854], ["Ga", 0.5041, 0.4977, 0.5858], ["Ga", 0.6668, 0.8313, 0.5857], ["Ga", 0.4965, 0.9972, 0.5839], ["Ga", 0.6674, 0.3337, 0.5854], ["Ga", 0.8329, 0.6649, 0.5882], ["Ga", 0.8292, 0.1608, 0.5861], ["N", 0.1654, 0.6666, 0.5739], ["N", 0.3314, 0.002, 0.5717], ["N", 0.1628, 0.1675, 0.5736], ["N", 0.332, 0.4966, 0.5732], ["N", 0.4988, 0.8309, 0.5721], ["N", 0.5002, 0.3304, 0.5717], ["N", 0.6692, 0.6664, 0.5727], ["N", 0.8326, 0.9978, 0.5724], ["N", 0.6655, 0.1648, 0.5724], ["N", 0.8335, 0.5002, 0.5728], ["N", 0.9954, 0.8333, 0.5727], ["N", 0.9983, 0.3308, 0.5734], ["Ga", 0.1663, 0.6666, 0.5322], ["Ga", 0.333, 0.0007, 0.5313], ["Ga", 0.1657, 0.1669, 0.5324], ["Ga", 0.3329, 0.4987, 0.5321], ["Ga", 0.5003, 0.833, 0.5314], ["Ga", 0.5001, 0.3329, 0.5315], ["Ga", 0.6677, 0.6668, 0.5321], ["Ga", 0.8336, 0.9997, 0.5319], ["Ga", 0.6671, 0.167, 0.5317], ["Ga", 0.8333, 0.5007, 0.532], ["Ga", 0.9983, 0.8333, 0.5321], ["Ga", 0.0002, 0.3329, 0.5323], ["N", 0.0, 0.5, 0.5183], ["N", 0.1667, 0.8333, 0.5183], ["N", 0.0, 0.0, 0.5183], ["N", 0.1667, 0.3333, 0.5183], ["N", 0.3333, 0.6667, 0.5183], ["N", 0.3333, 0.1667, 0.5183], ["N", 0.5, 0.5, 0.5183], ["N", 0.6667, 0.8333, 0.5183], ["N", 0.5, 0.0, 0.5183], ["N", 0.6667, 0.3333, 0.5183], ["N", 0.8333, 0.6667, 0.5183], ["N", 0.8333, 0.1667, 0.5183], ["Ga", 0.0, 0.5, 0.4774], ["Ga", 0.1667, 0.8333, 0.4774], ["Ga", 0.0, 0.0, 0.4774], ["Ga", 0.1667, 0.3333, 0.4774], ["Ga", 0.3333, 0.6667, 0.4774], ["Ga", 0.3333, 0.1667, 0.4774], ["Ga", 0.5, 0.5, 0.4774], ["Ga", 0.6667, 0.8333, 0.4774], ["Ga", 0.5, 0.0, 0.4774], ["Ga", 0.6667, 0.3333, 0.4774], ["Ga", 0.8333, 0.6667, 0.4774], ["Ga", 0.8333, 0.1667, 0.4774], ["N", 0.1667, 0.6667, 0.464], ["N", 0.3333, 1.0, 0.464], ["N", 0.1667, 0.1667, 0.464], ["N", 0.3333, 0.5, 0.464], ["N", 0.5, 0.8333, 0.464], ["N", 0.5, 0.3333, 0.464], ["N", 0.6667, 0.6667, 0.464], ["N", 0.8333, 1.0, 0.464], ["N", 0.6667, 0.1667, 0.464], ["N", 0.8333, 0.5, 0.464], ["N", 0.0, 0.8333, 0.464], ["N", 1.0, 0.3333, 0.464], ["Ga", 0.1667, 0.6667, 0.4232], ["Ga", 0.3333, 1.0, 0.4232], ["Ga", 0.1667, 0.1667, 0.4232], ["Ga", 0.3333, 0.5, 0.4232], ["Ga", 0.5, 0.8333, 0.4232], ["Ga", 0.5, 0.3333, 0.4232], ["Ga", 0.6667, 0.6667, 0.4232], ["Ga", 0.8333, 1.0, 0.4232], ["Ga", 0.6667, 0.1667, 0.4232], ["Ga", 0.8333, 0.5, 0.4232], ["Ga", 0.0, 0.8333, 0.4232], ["Ga", 1.0, 0.3333, 0.4232], ["N", 0.0, 0.5, 0.4098], ["N", 0.1667, 0.8333, 0.4098], ["N", 0.0, 0.0, 0.4098], ["N", 0.1667, 0.3333, 0.4098], ["N", 0.3333, 0.6667, 0.4098], ["N", 0.3333, 0.1667, 0.4098], ["N", 0.5, 0.5, 0.4098], ["N", 0.6667, 0.8333, 0.4098], ["N", 0.5, 0.0, 0.4098], ["N", 0.6667, 0.3333, 0.4098], ["N", 0.8333, 0.6667, 0.4098], ["N", 0.8333, 0.1667, 0.4098], ["Ga", 0.0, 0.5, 0.3689], ["Ga", 0.1667, 0.8333, 0.3689], ["Ga", 0.0, 0.0, 0.3689], ["Ga", 0.1667, 0.3333, 0.3689], ["Ga", 0.3333, 0.6667, 0.3689], ["Ga", 0.3333, 0.1667, 0.3689], ["Ga", 0.5, 0.5, 0.3689], ["Ga", 0.6667, 0.8333, 0.3689], ["Ga", 0.5, 0.0, 0.3689], ["Ga", 0.6667, 0.3333, 0.3689], ["Ga", 0.8333, 0.6667, 0.3689], ["Ga", 0.8333, 0.1667, 0.3689], ["N", 0.1667, 0.6667, 0.3556], ["N", 0.3333, 1.0, 0.3556], ["N", 0.1667, 0.1667, 0.3556], ["N", 0.3333, 0.5, 0.3556], ["N", 0.5, 0.8333, 0.3556], ["N", 0.5, 0.3333, 0.3556], ["N", 0.6667, 0.6667, 0.3556], ["N", 0.8333, 1.0, 0.3556], ["N", 0.6667, 0.1667, 0.3556], ["N", 0.8333, 0.5, 0.3556], ["N", 0.0, 0.8333, 0.3556], ["N", 1.0, 0.3333, 0.3556], ["H", 0.3333, 1.0, 0.3343], ["H", 0.1667, 0.1667, 0.3343], ["H", 0.3333, 0.5, 0.3343], ["H", 0.5, 0.8333, 0.3343], ["H", 0.6667, 0.6667, 0.3343], ["H", 0.6667, 0.1667, 0.3343], ["H", 0.8333, 0.5, 0.3343], ["H", 0.0, 0.8333, 0.3343], ["H", 1.0, 0.3333, 0.3343], ["Ga", 0.998, 0.5009, 0.0066], ["Ga", 0.1662, 0.8355, 0.9982], ["Ga", 0.0023, 0.0005, 0.9992], ["Ga", 0.1671, 0.3341, 0.9994], ["Ga", 0.3357, 0.6699, 0.9991], ["Ga", 0.3333, 0.1682, 0.9995], ["Ga", 0.4954, 0.4986, 0.9983], ["Ga", 0.6663, 0.8348, 1.0], ["Ga", 0.5015, 0.0032, 0.0004], ["Ga", 0.6677, 0.3369, 0.9991], ["Ga", 0.8333, 0.6684, 0.9994], ["Ga", 0.8305, 0.1679, 0.9992], ["N", 0.1674, 0.6691, 0.0128], ["N", 0.3326, 0.0, 0.0129], ["N", 0.1662, 0.1679, 0.0132], ["N", 0.3316, 0.5018, 0.0132], ["N", 0.5009, 0.8358, 0.0134], ["N", 0.4997, 0.3354, 0.0128], ["N", 0.6647, 0.6662, 0.0125], ["N", 0.8348, 0.0016, 0.0127], ["N", 0.6666, 0.1693, 0.0137], ["N", 0.8337, 0.5044, 0.0143], ["N", 0.0006, 0.8339, 0.013], ["N", 0.9994, 0.3337, 0.0132], ["Ga", 0.1688, 0.6691, 0.0544], ["Ga", 0.3333, 0.0003, 0.0537], ["Ga", 0.1667, 0.1666, 0.0538], ["Ga", 0.3336, 0.5002, 0.0537], ["Ga", 0.5005, 0.834, 0.054], ["Ga", 0.4997, 0.3338, 0.0535], ["Ga", 0.6659, 0.6662, 0.0535], ["Ga", 0.8337, 1.0, 0.0536], ["Ga", 0.6666, 0.1671, 0.054], ["Ga", 0.8315, 0.5006, 0.055], ["Ga", 0.0002, 0.8335, 0.0537], ["Ga", 0.0001, 0.3315, 0.0546], ["N", 0.0, 0.5, 0.0676], ["N", 0.1667, 0.8333, 0.0676], ["N", 0.0, 0.0, 0.0676], ["N", 0.1667, 0.3333, 0.0676], ["N", 0.3333, 0.6667, 0.0676], ["N", 0.3333, 0.1667, 0.0676], ["N", 0.5, 0.5, 0.0676], ["N", 0.6667, 0.8333, 0.0676], ["N", 0.5, 0.0, 0.0676], ["N", 0.6667, 0.3333, 0.0676], ["N", 0.8333, 0.6667, 0.0676], ["N", 0.8333, 0.1667, 0.0676], ["Ga", 0.0, 0.5, 0.1085], ["Ga", 0.1667, 0.8333, 0.1085], ["Ga", 0.0, 0.0, 0.1085], ["Ga", 0.1667, 0.3333, 0.1085], ["Ga", 0.3333, 0.6667, 0.1085], ["Ga", 0.3333, 0.1667, 0.1085], ["Ga", 0.5, 0.5, 0.1085], ["Ga", 0.6667, 0.8333, 0.1085], ["Ga", 0.5, 0.0, 0.1085], ["Ga", 0.6667, 0.3333, 0.1085], ["Ga", 0.8333, 0.6667, 0.1085], ["Ga", 0.8333, 0.1667, 0.1085], ["N", 0.1667, 0.6667, 0.1218], ["N", 0.3333, 1.0, 0.1218], ["N", 0.1667, 0.1667, 0.1218], ["N", 0.3333, 0.5, 0.1218], ["N", 0.5, 0.8333, 0.1218], ["N", 0.5, 0.3333, 0.1218], ["N", 0.6667, 0.6667, 0.1218], ["N", 0.8333, 1.0, 0.1218], ["N", 0.6667, 0.1667, 0.1218], ["N", 0.8333, 0.5, 0.1218], ["N", 0.0, 0.8333, 0.1218], ["N", 1.0, 0.3333, 0.1218], ["Ga", 0.1667, 0.6667, 0.1627], ["Ga", 0.3333, 1.0, 0.1627], ["Ga", 0.1667, 0.1667, 0.1627], ["Ga", 0.3333, 0.5, 0.1627], ["Ga", 0.5, 0.8333, 0.1627], ["Ga", 0.5, 0.3333, 0.1627], ["Ga", 0.6667, 0.6667, 0.1627], ["Ga", 0.8333, 1.0, 0.1627], ["Ga", 0.6667, 0.1667, 0.1627], ["Ga", 0.8333, 0.5, 0.1627], ["Ga", 0.0, 0.8333, 0.1627], ["Ga", 1.0, 0.3333, 0.1627], ["N", 0.0, 0.5, 0.1761], ["N", 0.1667, 0.8333, 0.1761], ["N", 0.0, 0.0, 0.1761], ["N", 0.1667, 0.3333, 0.1761], ["N", 0.3333, 0.6667, 0.1761], ["N", 0.3333, 0.1667, 0.1761], ["N", 0.5, 0.5, 0.1761], ["N", 0.6667, 0.8333, 0.1761], ["N", 0.5, 0.0, 0.1761], ["N", 0.6667, 0.3333, 0.1761], ["N", 0.8333, 0.6667, 0.1761], ["N", 0.8333, 0.1667, 0.1761], ["Ga", 0.0, 0.5, 0.2169], ["Ga", 0.1667, 0.8333, 0.2169], ["Ga", 0.0, 0.0, 0.2169], ["Ga", 0.1667, 0.3333, 0.2169], ["Ga", 0.3333, 0.6667, 0.2169], ["Ga", 0.3333, 0.1667, 0.2169], ["Ga", 0.5, 0.5, 0.2169], ["Ga", 0.6667, 0.8333, 0.2169], ["Ga", 0.5, 0.0, 0.2169], ["Ga", 0.6667, 0.3333, 0.2169], ["Ga", 0.8333, 0.6667, 0.2169], ["Ga", 0.8333, 0.1667, 0.2169], ["N", 0.1667, 0.6667, 0.2303], ["N", 0.3333, 1.0, 0.2303], ["N", 0.1667, 0.1667, 0.2303], ["N", 0.3333, 0.5, 0.2303], ["N", 0.5, 0.8333, 0.2303], ["N", 0.5, 0.3333, 0.2303], ["N", 0.6667, 0.6667, 0.2303], ["N", 0.8333, 1.0, 0.2303], ["N", 0.6667, 0.1667, 0.2303], ["N", 0.8333, 0.5, 0.2303], ["N", 0.0, 0.8333, 0.2303], ["N", 1.0, 0.3333, 0.2303], ["H", 0.3333, 1.0, 0.2516], ["H", 0.1667, 0.1667, 0.2516], ["H", 0.3333, 0.5, 0.2516], ["H", 0.5, 0.8333, 0.2516], ["H", 0.6667, 0.6667, 0.2516], ["H", 0.6667, 0.1667, 0.2516], ["H", 0.8333, 0.5, 0.2516], ["H", 0.0, 0.8333, 0.2516], ["H", 1.0, 0.3333, 0.2516], ["In", 0.7467, 0.9446, 0.7614], ["O", 0.1984, 0.1502, 0.7946], ["O", 0.8684, 0.4329, 0.7847], ["O", 0.4913, 0.5076, 0.7253], ["O", 0.2759, 0.6401, 0.7285], ["In", 0.2846, 0.4445, 0.7226], ["O", 0.3373, 0.6618, 0.625], ["In", 0.2263, 0.0043, 0.8721], ["O", 0.626, 0.2974, 0.7315], ["O", 0.7872, 0.1083, 0.7346], ["In", 0.3072, 0.009, 0.7063], ["Er", 0.3825, 0.8432, 0.7669], ["O", 0.0464, 0.3483, 0.7997], ["O", 0.3042, 0.7938, 0.6783], ["In", 0.4861, 0.0626, 0.832], ["O", 0.7841, 0.3284, 0.8996], ["Er", 0.9851, 0.7976, 0.7545], ["O", 0.1661, 0.3429, 0.6286], ["O", 0.2778, 0.3789, 0.8461], ["O", 0.1859, 0.8559, 0.7355], ["O", 0.8224, 0.9944, 0.8025], ["O", 0.5882, 0.9674, 0.8515], ["O", 0.3091, 0.349, 0.6822], ["O", 0.624, 0.5098, 0.8787], ["O", 0.6371, 0.9803, 0.6769], ["O", 0.9374, 0.9615, 0.7433], ["O", 0.0031, 0.6554, 0.6733], ["In", 0.7471, 0.1396, 0.8763], ["In", 0.9997, 0.8125, 0.9347], ["In", 0.6815, 0.2065, 0.9385], ["In", 0.4931, 0.338, 0.7044], ["O", 0.2983, 0.3483, 0.9035], ["O", 0.9505, 0.2786, 0.8619], ["Er", 0.0731, 0.4828, 0.7646], ["In", 0.228, 0.3466, 0.8046], ["O", 0.9836, 0.16, 0.6751], ["Er", 0.6811, 0.6853, 0.7023], ["O", 0.3404, 0.6819, 0.961], ["O", 0.9691, 0.5865, 0.7398], ["In", 0.9628, 0.3114, 0.6487], ["O", 0.802, 0.8025, 0.8412], ["Er", 0.1656, 0.6874, 0.6424], ["O", 0.4699, 0.9744, 0.7277], ["In", 0.1826, 0.181, 0.9367], ["O", 0.4078, 0.1641, 0.8561], ["Er", 0.9914, 0.5037, 0.8869], ["O", 0.0229, 0.8268, 0.7987], ["O", 0.3679, 0.8667, 0.9092], ["In", 0.495, 0.1645, 0.6402], ["In", 0.7444, 0.4614, 0.7574], ["O", 0.8324, 0.6751, 0.961], ["In", 0.3587, 0.7558, 0.8749], ["O", 0.0776, 0.3394, 0.73], ["In", 0.4343, 0.5122, 0.8749], ["In", 0.6421, 0.8393, 0.8282], ["O", 0.7049, 0.3651, 0.9628], ["In", 0.4694, 0.8091, 0.706], ["O", 0.3273, 0.1822, 0.73], ["O", 0.3244, 0.1586, 0.9614], ["O", 0.4793, 0.5076, 0.9601], ["O", 0.6656, 0.837, 0.9606], ["Er", 0.8849, 0.3504, 0.823], ["In", 0.8135, 0.9832, 0.6516], ["O", 0.8304, 0.1462, 0.6244], ["O", 0.9963, 0.0013, 0.6267], ["In", 0.1215, 0.6774, 0.7092], ["Er", 0.3837, 0.5077, 0.6484], ["O", 0.5145, 0.4896, 0.6228], ["Er", 0.6752, 0.165, 0.7056], ["O", 0.8254, 0.1642, 0.9613], ["O", 0.679, 0.2441, 0.8451], ["O", 0.9866, 0.551, 0.8437], ["O", 0.5488, 0.8015, 0.7871], ["O", 0.0163, 0.1557, 0.9102], ["In", 0.5046, 0.8441, 0.9362], ["O", 0.1715, 0.9966, 0.913], ["O", 0.008, 0.9984, 0.9603], ["In", 0.5018, 0.8433, 0.6458], ["O", 0.9981, 0.4899, 0.6257], ["In", 0.9742, 0.1312, 0.7187], ["O", 0.4852, 0.1607, 0.6825], ["O", 0.5081, 0.0097, 0.9614], ["O", 0.9693, 0.6855, 0.8964], ["O", 0.3278, 0.1746, 0.6241], ["In", 0.3416, 0.0061, 0.9373], ["Er", 0.1742, 0.1649, 0.6542], ["In", 0.6548, 0.6546, 0.94], ["O", 0.5007, 0.6832, 0.6768], ["O", 0.8524, 0.659, 0.6264], ["O", 0.7577, 0.6574, 0.7483], ["O", 0.4282, 0.0308, 0.7905], ["Er", 0.3906, 0.1965, 0.7723], ["O", 0.6034, 0.7838, 0.7342], ["Er", 0.8478, 0.0156, 0.9355], ["O", 0.6572, 0.5002, 0.6816], ["In", 0.1084, 0.7247, 0.8201], ["O", 0.1691, 0.3363, 0.9611], ["O", 0.8413, 0.8444, 0.677], ["In", 0.9923, 0.8315, 0.6522], ["In", 0.7971, 0.4867, 0.6541], ["O", 0.1974, 0.6856, 0.7867], ["O", 0.0829, 0.0525, 0.855], ["O", 0.4986, 0.6633, 0.9116], ["In", 0.5867, 0.3051, 0.8809], ["O", 0.4762, 0.9868, 0.6224], ["O", 0.4617, 0.6813, 0.8502], ["In", 0.1187, 0.2471, 0.8737], ["O", 0.312, 0.4763, 0.7699], ["O", 0.6607, 0.8379, 0.6239], ["Er", 0.3002, 0.5098, 0.9342], ["O", 0.5048, 0.1709, 0.9139], ["In", 0.8126, 0.7089, 0.8768], ["Er", 0.5392, 0.5975, 0.7668], ["O", 0.6816, 0.0265, 0.9128], ["O", 0.2668, 0.8592, 0.8488], ["O", 0.2048, 0.5597, 0.8947], ["O", 0.1554, 0.8459, 0.6231], ["O", 0.547, 0.41, 0.7799], ["O", 0.8162, 0.811, 0.9139], ["O", 0.6731, 0.3278, 0.624], ["In", 0.9994, 0.9888, 0.8156], ["O", 0.8254, 0.3306, 0.6758], ["O", 0.1663, 0.8356, 0.9598], ["O", 0.1584, 0.9915, 0.6772]]}, "definitions": "The barrier for holes is the channel's valence edge less the insulator's, and that for electrons is the insulator's conduction edge less the channel's. By our own rule, the glass's valence edge passes over one filled level for every 20 anions, which in oxides usually puts it 0.2 to 0.7 eV under the highest, and with nitrogen can put it further. Its conduction edge passes over up to as many empty levels that are spread over fewer than ten atoms.", "run_times": ["r²SCAN and HSE06 on the channel's crystal in our DFT code (4 atoms): 11 s on 16 vCPUs (Intel Xeon).", "melt, quench and vibrations of the glass with PET-MAD, 6 runs (110 atoms): 1,863 to 2,086 s each on 4 vCPUs (AMD EPYC).", "r²SCAN relaxation of the glass in our DFT code, 6 runs (110 atoms): 272 to 1,212 s each on 16 vCPUs (Intel Xeon).", "levels of the glass in our DFT code, once with HSE06 and twice with dielectric-dependent PBE0, 6 runs (110 atoms): 610 to 817 s each on 16 vCPUs (Intel Xeon).", "melt and quench of the insulator on the channel with PET-MAD, 10 runs (292 atoms): 490 to 2,083 s each on 16 vCPUs (AMD EPYC, Intel Xeon).", "r²SCAN relaxation of the stack in our DFT code, 10 runs (382 atoms): 544 to 1,823 s each on 16 vCPUs (Intel Xeon)."]}